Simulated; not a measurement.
{"property": "adsorption energy", "adsorbate": "AsH3", "adsorbate_name": "arsine", "adsorbate_formula": "H3As", "surface": "W(110), with half a layer of O in threefold hollows (2×1)", "series": ["Adsorption of the hydrides of Ge, As, Se and Br on W(110), with half a layer of O in threefold hollows (2×1), changing the element", "Adsorption of the hydrides of group 15 on W(110), with half a layer of O in threefold hollows (2×1), changing the element", "Adsorption of AsH3 on metals with adsorbed O, changing the metal, with its usual cover of O"], "definition": "The energy of the slab with one adsorbate, less those of the relaxed clean slab and the free adsorbate, so that a negative one means binding. It has no zero-point, thermal or spin–orbit term.", "method": "Plane-wave PAW DFT, with a dipole correction and Gaussian smearing of 0.2 eV, extrapolated to none. r²SCAN+rVV10 relaxed the slabs at a cutoff of 570 eV with a Γ-centred 3×3 mesh. rev-vdW-DF2, vdW-DF2 and RPBE each relaxed the lowest structure and its references again, with no search of its own (so a looser form may be lower in it) and with the slab scaled to its own lattice, at 510 eV (570 for vdW-DF2). The free adsorbate is in a box, at Γ with 0.01 eV of smearing. The DFT code's cutoffs are the middle of a smooth edge, and its single points have its search for lower electronic states. The slab's runs have no spin.", "slab": "The slab was cut from the bulk crystal, with 4 atomic layers. The lowest 2 are held at the bulk's places. Its cell has 64 W and 8 O, and one adsorbate on one side, which is 0.88 per nm².", "search": "The learned potential PET-MAD with D3 and another learned potential proposed poses from 208 starts and 48 further moves. DFT took a few steps in 13 trials, and went on to relax 7. The search was for the whole molecule, and didn't look for its reactions, whose products may lie much lower. Starts were put in contact, so a barrier may lie between the gas and a structure here.", "known_errors": "This sort of face wasn't checked against measurements. On others r²SCAN+rVV10 mostly bound small adsorbates too strongly, with mean errors of 23% for atoms, radicals and CO on bare metals, 31% for other molecules there and 41% on bare conducting compounds. Against the RPA on its own structures, on Cu, Ru, Mo and TiN, r²SCAN+rVV10 bound molecules more strongly by 0.42 eV on average (44%, in 38 cases), and atoms and radicals by 0.45 eV (12%, in 17). rev-vdW-DF2 did so by 21% and 13%. In 70 random cases, two searches that were at least as thorough as this one differed by over 0.05 eV in five (by up to 1.2 eV, or about 50%), and in a sixth only one of them found a minimum with the molecule whole. So a lower structure is missed in a few per cent or more. In 25 cases, 1.3 to 2 times the area moved the energy by 0.02 eV on average (1%), and 0.19 at most. On ten metallic faces two more held layers moved CO's and O's energies by 0.06 eV on average (2%), and by 0.13 at most.", "adsorption_energy_eV": {"r²SCAN+rVV10": -0.92, "rev-vdW-DF2": -0.79, "vdW-DF2": -0.41, "RPBE": -0.22}, "agreement": "The 4 functionals agree on the sign. They span 0.70 eV, or 76% of r²SCAN+rVV10's value.", "lower_product_from_another_start": {"about": "So in r²SCAN+rVV10 the whole adsorbate is at best metastable. The barrier to this wasn't calculated and may be high, and other products may lie lower.", "binding": "It is split into AsH2 (bonded to the surface's W) and H (bonded to the surface's W). Within the adsorbate 1 As–H bond opened.", "energy_from_the_same_zero_eV": {"r²SCAN+rVV10": -1.79, "rev-vdW-DF2": -1.57, "vdW-DF2": -0.74, "RPBE": -0.83}}, "in_r²SCAN+rVV10": {"geometry": {"about": "A bond here is a distance within 0.4 Å of the sum of two covalent radii, or 0.3 Å with H.", "binding": "Its As is bonded to 1 W of the surface.", "bonds_to_the_surface": {"adsorbate As (which had bonds to 3 H) to surface W (which had 1 O among its neighbours)": {"ang": [2.62], "bond_index_ICOBI": [0.46]}}, "height_of_its_lowest_As_over_the_outermost_O_ang": 1.47, "its_most_changed_bonds_free_and_adsorbed_ang": {"As–H": [[1.516, 1.502], [1.516, 1.507], [1.516, 1.508]]}, "angles_free_and_adsorbed_deg": {"at its bonded As": [[91.4, 91.4, 91.5], [97.9, 99.3, 100.1]]}, "largest_move_in_the_slab_but_for_H_ang": {"O": 0.16}, "shortest_distance_to_its_periodic_images_ang": 8.66}, "parts_of_the_energy_eV": {"straining_the_slab": 0.21, "straining_the_adsorbate": 0.11, "joining_the_two_in_those_shapes": -1.24}, "rVV10's_term_within_the_whole_eV": -0.28, "bader_charges_e": {"net_on_the_adsorbate's_atoms": 0.15, "at_its_closest_bonds_before_and_after": {"adsorbate As (which had bonds to 3 H)": [0.75, 0.75], "surface W (which had 1 O among its neighbours)": [0.38, 0.4]}}, "dipole_of_the_free_adsorbate_debye": 0.24, "work_function_clean_and_covered_eV": [5.13, 4.5], "d_band_centre_of_the_clean_site_from_the_fermi_level_eV": {"W": -0.18}, "vibrations": {"about": "Harmonic and unscaled. The slab is fixed but for atoms bonded to the adsorbate (unless 6.5 or more times as heavy as their partner), so some modes are partly the slab's. The zero-point change is with all of it fixed. The adsorbed list has only modes with over 12% of their kinetic energy on the adsorbate. Modes against the surface are rough, and those under 100 cm⁻¹ aren't listed.", "free_per_cm": [2204, 2204, 2187, 1021, 1020, 929], "adsorbed_per_cm": [2259, 2211, 2206, 995, 978, 884, 446, 406, 183, 161, 106], "change_of_zero_point_energy_on_adsorption_eV": 0.08}, "other_relaxed_structures": [{"binding": "Its As is bonded to 2 W of the surface.", "closest_bonds": ["adsorbate As (which had bonds to 3 H) to surface W (which had 2 O among its neighbours), 2.70 Å", "adsorbate As (which had bonds to 3 H) to surface W (which had 1 O among its neighbours), 3.10 Å"], "energy_from_the_same_zero_eV": -0.69}, {"binding": "Its H is near enough to the surface's W for a long or partial bond.", "closest_bonds": ["adsorbate H (which had bonds to 1 As) to surface W (which had 1 O among its neighbours), 2.24 Å"], "energy_from_the_same_zero_eV": -0.4}], "structure": {"about": "In Å, from the slab's nearest atom, with z along the outward normal.", "cell_ang": [[10.951, 0.0, 0.0], [-3.65, 10.325, 0.0], [0.0, 0.0, 25.0]], "adsorbate": ["As -0.46 -0.23 2.57", "H -0.58 1.05 3.35", "H -1.60 -1.00 3.18", "H 0.69 -0.83 3.34"], "nearest_atoms_of_the_slab": ["W 0.00 0.00 0.00", "O -3.08 -1.73 1.09", "O 1.62 0.93 1.14", "O 2.40 -1.73 1.11", "W -2.62 -0.07 -0.07", "O 0.57 3.44 1.09", "W -1.68 -2.66 -0.06", "O -4.00 0.86 1.10", "W 0.95 -2.54 -0.09", "W -0.86 2.62 -0.11"]}}, "as_the_other_functionals_relaxed_it": {"rev-vdW-DF2": {"lattice_longer_by_percent": 0.3, "bond_from_its_As_to_W_ang": 2.65}, "vdW-DF2": {"lattice_longer_by_percent": 2.7, "bond_from_its_As_to_W_ang": 2.81}, "RPBE": {"lattice_longer_by_percent": 1.1, "bond_from_its_As_to_W_ang": 2.7}}, "orbital_levels_from_the_vacuum_eV": {"about": "An empty level within 1.2 eV of the vacuum is left out.", "r²SCAN+rVV10": {"free_adsorbate": {"highest_filled": -7.06}}}, "runs_below": "They are those on the slab with its adsorbate, and any that ran out of memory. The references' had like inputs, and are left out with their warnings. The first steps were stopped after six on purpose, which the DFT code can call a failure.", "run_times": ["relaxations with a learned potential, and not DFT (76 atoms): 11 s on one shared H100.", "search for poses with the learned potential PET-MAD-S 1.6.0 and D3 (76 atoms): 517 s on 16 vCPUs (AMD EPYC).", "r²SCAN+rVV10 first steps from several poses in the DFT code, 4 runs (76 atoms): 786 to 1,987 s each on 8 vCPUs (AMD EPYC, Intel Xeon).", "r²SCAN+rVV10 relaxation, 5 runs (76 atoms): 154 to 1,198 s each on 8 vCPUs (AMD EPYC, Intel Xeon).", "r²SCAN+rVV10 forces at displaced structures, for vibrations, in the DFT code (76 atoms): 6,631 s on 8 vCPUs (Intel Xeon).", "run in the DFT code that needed more memory, 2 runs: 485 to 537 s each on 8 vCPUs (AMD EPYC).", "r²SCAN+rVV10 single point (76 atoms): 294 s on 16 vCPUs (AMD EPYC).", "r²SCAN+rVV10 single point, 3 runs (76 atoms): 412 to 609 s each on 8 vCPUs (AMD EPYC, Intel Xeon).", "rev-vdW-DF2 relaxation, 2 runs (76 atoms): 324 to 356 s each on 8 vCPUs (AMD EPYC).", "rev-vdW-DF2 single point, 2 runs (76 atoms): 141 to 187 s each on 8 vCPUs (Intel Xeon).", "vdW-DF2 relaxation, 2 runs (76 atoms): 454 to 548 s each on 8 vCPUs (Intel Xeon).", "vdW-DF2 single point, 2 runs (76 atoms): 90 to 227 s each on 8 vCPUs (AMD EPYC, Intel Xeon).", "RPBE relaxation, 2 runs (76 atoms): 285 to 340 s each on 8 vCPUs (AMD EPYC, Intel Xeon).", "RPBE single point, 2 runs (76 atoms): 82 to 302 s each on 8 vCPUs (AMD EPYC, Intel Xeon)."]}